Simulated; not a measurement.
{"formula": "SrYNiSe3", "space_group": "C2/m", "property": "relaxed structure and formation energy", "method": {"name": "r²SCAN", "program": "dft", "known_error": "On magnetic metals in our tests, it missed measured formation enthalpies by 0.08 eV per atom and volumes by 2% on average. Its competing phases and elements may have used any of our builds. Put on one zero, their energies agreed within 0.13 meV per atom in nine of ten, but about one magnetic run in fifty ended in another state."}, "notes": ["A learned potential took the relaxation's first steps, and DFT finished it. No distortion of lower symmetry was looked for, except any that an order of spins or orbitals brings, so the crystal may be unstable against one.", "The hull is built from a list of measured and predicted phases of these elements, in the same method. Most of those were relaxed by a learned potential and then loosely by DFT, which in a few left the potential's cell as it was.", "In our tests the cohesive energies of 22 transition metals missed by 0.4 eV per atom on average, and a compound carries its elements' errors in proportion.", "The states at the Fermi level are averaged over about 0.1 eV.", "A label such as Y1 counts that element's sites, in the structure's order.", "Our list of phases has no other structure of this formula, so none was compared.", "Without a U, r²SCAN can turn an insulating sulfide or selenide with moments into a metal, as r²SCAN did GaV₄S₈ in our tests, though most such metals had no gap in HSE06 either.", "r²SCAN can give a metal moments that are too large, or that the real one lacks, and can choose the wrong order."], "caution": "Some of these results are doubtful; see the notes after them.", "values": {"formation_energy_eV_per_atom": -1.712, "energy_above_hull_meV_per_atom": 71, "cohesive_energy_eV_per_atom": 4.74, "band_gap_eV": 0.0, "states_at_fermi_level_per_eV_per_atom": 0.23, "unenhanced_sommerfeld_coefficient_mJ_per_K2_per_mol_of_atoms": 0.54, "density_g_per_cm3": 5.38, "volume_Å3_per_atom": 24.31, "magnetic_order": "antiferromagnetic", "kind_of_order_is_decided_in_this_method": false, "net_moment_μB_per_formula_unit": 0.0, "dimensions_of_bonding": 3, "is_polar": false, "nearest_neighbours_Å": {"Ni–Se": 2.42, "Y–Se": 2.83, "Sr–Se": 3.12}, "neighbours": {"Sr": "8 Se (7 at 3.12 to 3.46 and 1 at 4.03 Å) and 3 Ni (2 at 3.69 and 1 at 3.73 Å) [1 more Se at 4.44 Å]", "Y1": "6 Se (4 at 2.85 and 2 at 2.87 Å) and 4 Ni at 3.30 Å [YSe₆ octahedron]", "Y2": "6 Se (2 at 2.83 and 4 at 2.86 Å) [YSe₆ octahedron]", "Ni": "4 Se (1 at 2.42 and 3 at 2.45 Å) and 4 Y (2 at 3.30 and 2 at 3.39 Å) [NiSe₄ tetrahedron, angles 101 to 113°]", "Se1": "2 Ni at 2.45 Å (112° apart), 2 Y at 2.83 and 2.87 Å and 2 Sr at 3.12 Å", "Se2": "1 Ni at 2.42 Å, 2 Y at 2.85 Å and 3 Sr (2 at 3.16 and 1 at 4.03 Å)", "Se3": "1 Ni at 2.45 Å, 2 Y at 2.86 Å and 3 Sr (2 at 3.16 and 1 at 3.46 Å)"}, "lowest_mixture_of_other_formulas": [{"formula": "SrY2Se4", "space_group": "Pnma", "share_of_atoms": 0.583, "formation_energy_eV_per_atom": -2.273, "structure_is_from": "the Materials Project"}, {"formula": "Ni3Se2", "space_group": "R32", "share_of_atoms": 0.208, "formation_energy_eV_per_atom": -0.289, "structure_is_from": "the Materials Project"}, {"formula": "SrSe", "space_group": "Fm-3m", "share_of_atoms": 0.167, "formation_energy_eV_per_atom": -2.376, "structure_is_from": "the Materials Project"}, {"formula": "Ni", "share_of_atoms": 0.042}], "energy_above_that_mixture_meV_per_atom": 71}, "structure": {"cell": {"a": 13.58, "b": 4.07, "c": 10.569, "beta": 93.14}, "sites": [["Sr", "4i", 0.249, 0, 0.265], ["Y", "2a", 0, 0, 0], ["Y", "2c", 0, 0, 0.5], ["Ni", "4i", 0.4776, 0, 0.7538], ["Se", "4i", 0.0786, 0, 0.7534], ["Se", "4i", 0.3629, 0, 0.9208], ["Se", "4i", 0.3639, 0, 0.5656]], "relaxed_in": "r²SCAN", "before_relaxation": {"source": "a calculated one from the Alexandria database", "space_group": "Cmcm", "cell": {"a": 4.047, "b": 13.669, "c": 10.591}, "sites": [["Sr", "4c", 0, 0.2489, 0.25], ["Y", "4a", 0, 0, 0], ["Ni", "4c", 0, 0.5225, 0.25], ["Se", "4c", 0, 0.9224, 0.25], ["Se", "8f", 0, 0.3621, 0.5724]]}}, "notes_on_the_results": {"notes": ["The crystal's relaxation began in space group Cmcm with 12 atoms in the primitive cell, and didn't keep that symmetry.", "Through its 8 Se, Sr shares faces with 2 Sr, edges with 4 Sr, 6 Y and 3 Ni, and corners with 4 Y and 4 Ni. Through its 6 Se, each Y shares edges with 6 Sr, 2 Y and 4 Ni, and corners with 4 Sr and 2 Y (Y–Se–Y 136°). Through its 4 Se, Ni shares edges with 3 Sr and 4 Y, and corners with 4 Sr and 2 Ni (Ni–Se–Ni 112°).", "The formation energy is relative to fcc Sr (ferromagnetic in r²SCAN, unlike the real metal; the moments lower that metal by about 8 meV per Sr atom), hcp Y (ferromagnetic in r²SCAN, unlike the real metal; the moments lower that metal by about 40 meV per Y atom), ferromagnetic fcc Ni and trigonal Se.", "The magnetic order is undecided, since the lowest states are too close to rank with confidence."]}, "run_times": {"relaxation_and_ground_state": ["The learned potential PET-OMat, first guess at the structure, which DFT may not use (12 atoms): 12 s on 4 vCPUs (AMD EPYC).", "r²SCAN single point, 4 runs (12 atoms): from 13 s (108 k-points, light settings) to 70 s (108 k-points, spin-polarised, light settings) on 4 vCPUs, summing to 2.8 min.", "r²SCAN single point, 17 runs (spin-polarised): from 10 s (12 atoms, 144 k-points, light settings) to 87 s (24 atoms, 160 k-points) on 16 vCPUs (AMD EPYC), summing to 9.6 min.", "r²SCAN relaxation, 2 runs (spin-polarised): 18 s (12 atoms, 144 k-points, 5 steps) and 2.4 min (24 atoms, 96 k-points, 7 steps) on 16 vCPUs (AMD EPYC).", "r²SCAN single point with band energies (24 atoms, 160 k-points, bands at 114 k-points, spin-polarised): 2.4 min on 16 vCPUs (AMD EPYC).", "Together these used 4.1 vCPU-hours."]}}